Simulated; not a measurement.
{"material": "RhGe on AlN(000-1)", "family": "contacts to nitride semiconductors", "design": {"semiconductor": "AlN", "face": "(000-1)", "contact": "RhGe"}, "name": "RhGe on AlN(000-1)", "semiconductor": "AlN", "semiconductor_face": "(000-1)", "contact": "RhGe", "contact_structure": "MnP type", "contact_space_group": "Pnma", "spin": "none, so any magnetic order is left out", "terminating_element": null, "segregated_element": null, "method": "Periodic cells of alternating semiconductor and contact, each with two interfaces and its own orientation of the contact, which takes the strain. The learned potential PET-MAD chose each cell's endings and arrangement. Our DFT code then relaxed all but the semiconductor's middle in r²SCAN (PAW, 480 eV). A barrier joins r²SCAN's Fermi level to the bulk's HSE06 band edges through the electrostatic potential in that middle, with spin–orbit coupling in the valence edge. It is the named face's, and the interface energy is the mean of that face's and the opposite one's. The interface energy is against the bulk semiconductor and the strained contact, whose strain energy is the learned potential's, at the chemical potentials given, which are in the middle of any range that is left free, and against the pure element for any added atoms. That with no reservoir has each cell at the potentials that favour it least, of those that the two crystals allow. A relaxation has settled once its forces are under 0.12 eV/Å and the next step promises under 0.03 eV, or once they are under 0.35 eV/Å and two steps have gained under 0.03 eV.", "check_against_measurements": {"summary": "This method failed its comparison with measurements on such contacts. Against published electron barriers of 13 contacts on GaN and AlN, it was 1.16 eV off (root mean square), though studies of n-type and p-type layers differ by more than that among themselves. Within one study, the difference between two contacts was 1.00 eV off, which is worse than the 0.42 eV of predicting none. AlGaN₂, BN, most compounds and interface energies are unchecked. That comparison came before the search was made to favour stoichiometric faces, and a rerun of most of its cases was still worse than predicting none. The calculated gaps of GaN and AlN are 3.15 and 5.61 eV, against a measured 3.43 (Liu et al., MRS Proceedings) and 6.02 (Physical Review B 82, 075208, 2010). So these values are this method's, and aren't known to be a real contact's.", "properties": {}}, "notes": ["with one cell, the barrier is that of the arrangement found, and another search could give a different one", "on this polar face the barrier is rough, as the potential's slope in the semiconductor's middle is followed in a straight line to the face", "every interface is clean and at 0 K; the search lets the outer 3 to 4 Å of each crystal mix, which for a reactive metal can take up most or all of the contact, as that may be only 11 Å thick", "the search is short and can miss the lowest arrangement, and the barriers have no image lowering or band bending", "the k-mesh is shifted to leave out the zone's centre, so states at a band's very edge aren't sampled; a negative barrier means that the Fermi level lies in the band, and its size is rough", "VASP supplied the band edges' small steps from the k-mesh to the true extrema, and the spin–orbit shift", "in choosing the cells, any more or less N than a stoichiometric face has was priced at whichever end of the semiconductor's range of chemical potentials favours it least", "the search could add or remove outer atoms, so the element that meets the contact needn't be the one that usually ends this face"], "caution": "Some of these results are doubtful; see the notes after them.", "electron_barrier_eV": 2.99, "hole_barrier_eV": 2.61, "hse06_band_gap_eV": 5.61, "interface_energy_J_per_m2": 2.05, "interface_energy_with_no_reservoir_J_per_m2": 2.18, "values_are": "means over the cells", "cells_without_a_result": 0, "barrier_standard_error_eV": 0.27, "barrier_standard_error_is": "from the 0.27 eV by which such a contact's cells usually scatter", "chemical_potentials_against_the_elements_eV": {"Al": -1.63, "N": -1.63, "Rh": -0.56, "Ge": -0.56}, "cells": [{"contact_face": "(010)", "contact_strains_percent": [-3.3, -4.9], "area_angstrom2": 33.4, "formula": "Al36Ge18N36Rh19", "electron_barrier_eV": 2.99, "hole_barrier_eV": 2.61, "interface_energy_J_per_m2": 2.05, "rough_electron_barrier_at_the_opposite_face_eV": 2.48, "k_mesh": [6, 4, 1], "largest_force_eV_per_angstrom": 0.022, "relaxation_settled": true, "thickest_mixed_layer_angstrom": 0.0, "contact_atoms": 37, "contact_atoms_over_3.6_angstrom_from_the_semiconductors": 28, "structure_from_the_learned_potential": {"lattice_angstrom": [[4.659, 2.69, 0.0], [-3.106, 5.38, 0.0], [0.11, 1.655, 39.199]], "species": ["Ge", "Rh", "Ge", "Rh", "Ge", "Ge", "Rh", "Rh", "Rh", "Al", "Al", "Al", "Al", "N", "N", "N", "N", "Al", "Al", "Al", "Al", "N", "N", "N", "N", "Al", "Al", "Al", "Al", "N", "N", "N", "N", "Al", "Al", "Al", "Al", "N", "N", "N", "N", "Al", "Al", "Al", "Al", "N", "N", "N", "N", "Al", "Al", "Al", "Al", "N", "N", "N", "N", "Al", "Al", "Al", "Al", "N", "N", "N", "N", "Al", "Al", "Al", "Al", "N", "N", "N", "N", "Al", "Al", "Al", "Al", "N", "N", "N", "N", "Ge", "Ge", "Rh", "Rh", "Rh", "Rh", "Ge", "Ge", "Ge", "Rh", "Ge", "Rh", "Rh", "Rh", "Ge", "Ge", "Ge", "Rh", "Ge", "Rh", "Rh", "Rh", "Ge", "Ge", "Ge", "Rh", "Ge", "Rh"], "cartesian_positions_angstrom": [[3.76, 2.673, -14.563], [1.447, 3.373, -14.516], [-0.645, 4.918, -14.516], [-1.204, 2.537, -14.455], [1.521, 5.189, -12.849], [0.514, 1.933, -12.8], [-2.452, 4.808, -12.796], [-0.358, 6.535, -12.635], [3.117, 3.715, -11.991], [-0.026, 5.44, -10.322], [-3.057, 5.316, -10.289], [1.542, 2.652, -10.235], [-1.559, 2.706, -10.186], [0.002, 3.622, -9.724], [3.123, 3.558, -9.69], [1.552, 6.255, -9.632], [1.531, 0.888, -9.62], [0.004, 3.605, -7.763], [3.116, 3.578, -7.736], [1.545, 6.273, -7.728], [-1.558, 6.269, -7.724], [-1.541, 2.687, -7.2], [1.552, 2.698, -7.193], [1.547, 8.065, -7.164], [-0.003, 5.377, -7.164], [3.111, 5.379, -5.269], [0.0, 5.377, -5.257], [-0.001, -0.001, -5.254], [1.552, 2.693, -5.266], [1.557, 6.272, -4.692], [1.552, 0.9, -4.692], [3.104, 3.588, -4.692], [-0.001, 3.583, -4.689], [1.553, 6.276, -2.781], [1.553, 0.897, -2.781], [3.106, 3.586, -2.781], [0.0, 3.586, -2.781], [3.106, 5.38, -2.193], [0.0, 5.38, -2.193], [0.0, 0.0, -2.193], [1.553, 2.69, -2.193], [3.106, 5.38, -0.294], [0.0, 5.38, -0.294], [0.0, 0.0, -0.294], [1.553, 2.69, -0.294], [1.553, 6.276, 0.294], [1.553, 0.897, 0.294], [3.106, 3.586, 0.294], [0.0, 3.586, 0.294], [1.553, 6.276, 2.193], [1.553, 0.897, 2.193], [3.106, 3.586, 2.193], [0.0, 3.586, 2.193], [3.106, 5.38, 2.781], [0.0, 5.38, 2.781], [0.0, 0.0, 2.781], [1.553, 2.69, 2.781], [3.106, 5.38, 4.675], [0.001, 5.379, 4.675], [0.002, -0.002, 4.682], [1.553, 2.691, 4.682], [1.553, 6.27, 5.278], [1.557, 0.895, 5.272], [3.107, 3.59, 5.272], [-0.005, 3.589, 5.278], [-1.551, 6.274, 7.167], [3.105, 3.59, 7.167], [1.557, 6.269, 7.174], [-0.004, 3.593, 7.174], [1.546, 2.692, 7.742], [1.551, 8.062, 7.742], [-1.547, 2.691, 7.799], [0.004, 5.384, 7.799], [1.568, 2.673, 9.626], [-0.006, 0.019, 9.627], [3.122, 5.345, 9.703], [-0.02, 5.408, 9.705], [3.097, 3.552, 10.204], [1.52, 0.904, 10.206], [1.58, 6.278, 10.273], [0.017, 3.606, 10.272], [0.479, 3.441, 12.13], [1.67, 6.759, 12.131], [2.919, 3.013, 12.304], [0.967, 1.018, 12.307], [1.488, 5.048, 13.85], [-1.092, 4.138, 13.852], [-0.767, 1.733, 13.945], [-0.428, 6.533, 13.945], [0.5, 3.563, 15.699], [0.828, 1.013, 15.612], [1.787, 6.711, 15.702], [2.85, 2.89, 15.616], [1.554, 5.037, 17.477], [-1.064, 4.195, 17.481], [-0.752, 1.639, 17.462], [-0.503, 6.589, 17.463], [0.509, 3.549, 19.272], [0.811, 1.03, 19.282], [1.779, 6.717, 19.274], [2.86, 2.864, 19.29], [1.545, 5.034, 21.069], [-1.068, 4.184, 21.065], [-0.762, 1.668, 21.08], [-0.489, 6.557, 21.078], [0.491, 3.577, 22.887], [0.809, 1.022, 22.88], [1.786, 6.72, 22.86], [2.846, 2.857, 22.879]]}, "structure_relaxed_in_r2scan": {"lattice_angstrom": [[4.659, 2.69, 0.0], [-3.106, 5.38, 0.0], [0.091, 1.684, 39.04]], "species": ["Ge", "Rh", "Ge", "Rh", "Ge", "Ge", "Rh", "Rh", "Rh", "Al", "Al", "Al", "Al", "N", "N", "N", "N", "Al", "Al", "Al", "Al", "N", "N", "N", "N", "Al", "Al", "Al", "Al", "N", "N", "N", "N", "Al", "Al", "Al", "Al", "N", "N", "N", "N", "Al", "Al", "Al", "Al", "N", "N", "N", "N", "Al", "Al", "Al", "Al", "N", "N", "N", "N", "Al", "Al", "Al", "Al", "N", "N", "N", "N", "Al", "Al", "Al", "Al", "N", "N", "N", "N", "Al", "Al", "Al", "Al", "N", "N", "N", "N", "Ge", "Ge", "Rh", "Rh", "Rh", "Rh", "Ge", "Ge", "Ge", "Rh", "Ge", "Rh", "Rh", "Rh", "Ge", "Ge", "Ge", "Rh", "Ge", "Rh", "Rh", "Rh", "Ge", "Ge", "Ge", "Rh", "Ge", "Rh"], "cartesian_positions_angstrom": [[3.758, 2.627, -14.553], [1.439, 3.323, -14.525], [-0.627, 4.866, -14.514], [-1.218, 2.488, -14.5], [1.508, 5.196, -12.887], [0.509, 1.931, -12.799], [-2.43, 4.805, -12.78], [-0.361, 6.535, -12.65], [3.103, 3.75, -12.012], [-0.032, 5.442, -10.356], [-3.054, 5.311, -10.32], [1.539, 2.646, -10.244], [-1.561, 2.714, -10.22], [0.001, 3.622, -9.717], [3.125, 3.552, -9.692], [1.545, 6.249, -9.632], [1.525, 0.886, -9.612], [0.003, 3.606, -7.787], [3.116, 3.578, -7.766], [1.545, 6.272, -7.749], [-1.559, 6.27, -7.739], [-1.541, 2.686, -7.191], [1.552, 2.701, -7.186], [1.546, 8.064, -7.158], [-0.002, 5.378, -7.157], [3.111, 5.379, -5.278], [-0.001, 5.377, -5.264], [-0.003, -0.002, -5.262], [1.552, 2.695, -5.276], [1.556, 6.272, -4.683], [1.551, 0.9, -4.684], [3.104, 3.588, -4.683], [-0.001, 3.584, -4.681], [1.553, 6.276, -2.781], [1.553, 0.897, -2.781], [3.106, 3.586, -2.781], [0.0, 3.586, -2.781], [3.106, 5.38, -2.193], [0.0, 5.38, -2.193], [0.0, 0.0, -2.193], [1.553, 2.69, -2.193], [3.106, 5.38, -0.294], [0.0, 5.38, -0.294], [0.0, 0.0, -0.294], [1.553, 2.69, -0.294], [1.553, 6.276, 0.294], [1.553, 0.897, 0.294], [3.106, 3.586, 0.294], [0.0, 3.586, 0.294], [1.553, 6.276, 2.193], [1.553, 0.897, 2.193], [3.106, 3.586, 2.193], [0.0, 3.586, 2.193], [3.106, 5.38, 2.781], [0.0, 5.38, 2.781], [0.0, 0.0, 2.781], [1.553, 2.69, 2.781], [3.108, 5.38, 4.679], [0.002, 5.381, 4.679], [0.002, 0.0, 4.688], [1.554, 2.691, 4.688], [1.555, 6.271, 5.27], [1.559, 0.895, 5.269], [3.108, 3.591, 5.269], [-0.004, 3.591, 5.27], [-1.546, 6.275, 7.174], [3.109, 3.592, 7.173], [1.561, 6.27, 7.171], [-0.001, 3.595, 7.171], [1.548, 2.696, 7.73], [1.555, 8.061, 7.73], [-1.542, 2.697, 7.784], [0.012, 5.384, 7.784], [1.571, 2.68, 9.626], [0.001, 0.018, 9.627], [3.124, 5.354, 9.701], [-0.012, 5.406, 9.701], [3.105, 3.561, 10.172], [1.531, 0.907, 10.168], [1.582, 6.283, 10.265], [0.022, 3.606, 10.264], [0.458, 3.439, 12.143], [1.659, 6.74, 12.145], [2.924, 3.017, 12.262], [0.97, 1.022, 12.263], [1.439, 4.984, 13.826], [-1.172, 4.124, 13.823], [-0.785, 1.712, 13.954], [-0.459, 6.521, 13.951], [0.468, 3.524, 15.691], [0.822, 0.99, 15.616], [1.741, 6.708, 15.692], [2.826, 2.894, 15.613], [1.524, 5.004, 17.426], [-1.11, 4.186, 17.438], [-0.781, 1.67, 17.425], [-0.491, 6.547, 17.428], [0.476, 3.516, 19.218], [0.796, 1.003, 19.198], [1.732, 6.71, 19.212], [2.828, 2.866, 19.195], [1.532, 5.006, 20.977], [-1.105, 4.184, 20.984], [-0.773, 1.677, 20.969], [-0.477, 6.538, 20.954], [0.477, 3.522, 22.746], [0.817, 1.002, 22.757], [1.717, 6.731, 22.728], [2.83, 2.868, 22.731]]}}], "notes_on_the_results": {"notes": ["the search could add or remove atoms at the chemical potentials given, as if from a reservoir, and the interface energy includes what that gained; had the two crystals been their only source, with pure elements left over, the same cells would give 2.18 J/m², or less if those elements reacted in turn", "the learned potential has this contact's own cell up to 4% from r²SCAN's, so its choice of cells, and the strain energy that the interface energy rests on, are less sure"]}, "run_times": ["structure search with the learned potential PET-MAD, 2 runs (102 to 109 atoms): 631 to 638 s each on 16 vCPUs (AMD EPYC).", "r²SCAN relaxation in our DFT code (109 atoms): 277 s on 16 vCPUs (Intel Xeon).", "r²SCAN single point in our DFT code (109 atoms): 726 s on 16 vCPUs (Intel Xeon)."]}